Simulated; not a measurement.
{"formula": "MgCu2", "space_group": "Fd-3m", "property": "the elastic constants, and the bulk, shear and Young's moduli", "method": {"name": "small strains, starting from the crystal as relaxed in LAK", "program": "VASP 6.6.1", "run_in": "LAK", "as_run": ["The strained cells have a Gaussian smearing of 0.1 eV, on a k-mesh whose supercell is about 100 Å across.", "VASP strained the relaxed crystal, in LAK."], "in_general": "The cell is strained slightly along each independent direction, its atoms are relaxed, and the elastic constants are read from the stresses, in the ground state's own method and magnetic order. The moduli are Hill's means for a dense polycrystal at 0 K. They say how a perfect crystal gives at first, and nothing of when it yields or breaks. Our DFT code, VASP or ABINIT gives the forces and stresses, and our own scripts fit the constants to them. Outside our DFT code they also relax the atoms, and they correct VASP's stress for its cutoff."}, "notes": ["VASP strained the relaxed crystal, in LAK."], "structure": {"origin_choice": 2, "cell": {"a": 7.068}, "sites": [["Mg", "8a", 0.125, 0.125, 0.125], ["Cu", "16d", 0.5, 0.5, 0.5]], "relaxed_in": "LAK", "starting_structure": "a measured one from the Crystallography Open Database"}, "values": {"bulk_modulus_in_GPa": 90, "shear_modulus_in_GPa": 38, "Young's_modulus_in_GPa": 99}, "notes_on_the_results": {"notes": ["Elastic constants in GPa (atoms relaxed under strains of about 2%): C₁₁ = 128, C₁₂ = 70.4, C₄₄ = 45.2.", "A polycrystal, by Hill's mean: bulk modulus 89.6 GPa, shear modulus 37.7 GPa, Young's modulus 99.3 GPa, Poisson's ratio 0.32.", "The strained cells have a Gaussian smearing of 0.1 eV, on a k-mesh whose supercell is about 100 Å across. A Gaussian smearing of 0.1 eV, as here, can hide a softness that comes from flat bands at the Fermi level, and this calculation tests neither that width nor its k-mesh."]}, "run_times": {"this_calculation": ["The learned potential PET-OMat, finite-difference Hessian to precondition DFT's relaxation, 2 runs (6 atoms): 6 to 7 s each on 4 vCPUs (AMD EPYC).", "VASP, LAK relaxation in a fixed cell for the elastic constants, 2 runs (6 atoms, 21×21×21 k-mesh, 2 steps): 9.5 to 14 min each on 32 vCPUs (AMD EPYC).", "Together these used 12 vCPU-hours."]}}